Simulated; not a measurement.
{"formula": "HgTe", "space_group": "F-43m", "property": "the elastic constants, and the bulk, shear and Young's moduli", "method": {"name": "small strains, starting from the crystal as relaxed in vdW-DF3-opt2", "program": "VASP 6.6.1", "run_in": "vdW-DF3-opt2", "as_run": ["VASP strained the relaxed crystal, in vdW-DF3-opt2."], "in_general": "The cell is strained slightly along each independent direction, its atoms are relaxed, and the elastic constants are read from the stresses, in the ground state's own method and magnetic order. The moduli are Hill's means for a dense polycrystal at 0 K. They say how a perfect crystal gives at first, and nothing of when it yields or breaks. Our DFT code, VASP or ABINIT gives the forces and stresses, and our own scripts fit the constants to them. Outside our DFT code they also relax the atoms, and they correct VASP's stress for its cutoff."}, "notes": ["VASP strained the relaxed crystal, in vdW-DF3-opt2."], "values": {"bulk_modulus_in_GPa": 38, "shear_modulus_in_GPa": 12, "Young's_modulus_in_GPa": 33}, "structure": {"cell": {"a": 6.577}, "sites": [["Hg", "4a", 0, 0, 0], ["Te", "4c", 0.25, 0.25, 0.25]], "relaxed_in": "vdW-DF3-opt2", "starting_structure": "a measured one from the Crystallography Open Database"}, "notes_on_the_results": {"notes": ["Elastic constants in GPa (atoms relaxed under strains of about 2%): C₁₁ = 47.1, C₁₂ = 34.0, C₄₄ = 18.1.", "A polycrystal, by Hill's mean: bulk modulus 38.4 GPa, shear modulus 12.0 GPa, Young's modulus 32.7 GPa, Poisson's ratio 0.36."]}, "run_times": {"this_calculation": ["The learned potential PET-OMat, finite-difference Hessian to precondition DFT's relaxation, 2 runs (2 atoms): 10 to 11 s each on 4 vCPUs (AMD EPYC).", "VASP, vdW-DF3-opt2 relaxation in a fixed cell for the elastic constants, 2 runs (2 atoms, 18×18×18 k-mesh, 3 steps): 5.1 to 5.2 min each on 16 vCPUs (AMD EPYC).", "Together these used 2.8 vCPU-hours."]}}